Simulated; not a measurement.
{"formula": "Ca2CuSi", "space_group": "P2_1/m", "property": "magnetic ground state among collinear orders", "method": {"name": "r²SCAN", "program": "dft", "known_error": "On metals with no moment on V to Ni or in an f shell in our tests, it told rightly whether a magnet has a net moment or is an antiferromagnet in 4 of 7, gave moments to 7 of 18 that have no magnetic order, and made weak magnets' moments several times too large. Its competing phases and elements may have used any of our builds. Put on one zero, their energies agreed within 0.13 meV per atom in nine of ten, but about one magnetic run in fifty ended in another state."}, "notes": ["The moments are spins alone, and a site's is that within a sphere whose radius is about 0.4 of its atom's shortest bond.", "A label such as Ca1 counts that element's sites, in the structure's order.", "The polarisation is averaged over about 0.1 eV."], "caution": "Some of these results are doubtful; see the notes after them.", "structure": {"cell": {"a": 5.786, "b": 4.248, "c": 8.32, "beta": 108.77}, "sites": [["Ca", "2e", 0.2144, 0.25, 0.4358], ["Ca", "2e", 0.7114, 0.25, 0.9226], ["Cu", "2e", 0.691, 0.25, 0.269], ["Si", "2e", 0.1597, 0.25, 0.7834]], "relaxed_in": "r²SCAN", "starting_structure": "a calculated one from the Alexandria database"}, "values": {"magnetic_order": "ferromagnetic", "kind_of_order_is_decided_in_this_method": false, "net_moment_μB_per_formula_unit": 0.31, "magnetisation_T": 0.038, "site_moments_μB": {"Ca1": 0.03}, "spin_polarisation_at_fermi_level_percent": 5}, "ground_state": {"method": "r²SCAN", "program": "dft", "energy_above_hull_meV_per_atom": 54}, "notes_on_the_results": {"notes": ["Another structure of this formula, one from Alexandria in space group R3m, lies 19 meV per atom below the crystal.", "The magnetic order is undecided, since a rougher run with opposed spins, which are slight within the atomic spheres, ended near or below parallel spins and wasn't followed up. The values are for the lowest of the other states. DFT often gives a metal weak moments that the real one lacks, so this one's may not be real.", "No state is clearly lower than this one, of those found from seven collinear starts. One rougher run, whose opposed spins are slight within the atomic spheres, ended 0.7 meV per Ca or Si atom above parallel spins, and isn't counted among the other states."]}}